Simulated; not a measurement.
{"formula": "Li2MnGe3O8", "space_group": "R-3m", "property": "band gap", "method": {"name": "HSE06, without phonons or spin–orbit coupling", "program": "dft", "known_error": "In our tests on eight chalcogenides of divalent manganese, HSE06 missed the measured gap by 0.3 eV on average, and was about 1 eV too narrow in the one oxide."}, "notes": ["Whether the gap is direct is judged in the zone of the magnetic cell, which is twice as large as the crystal's primitive cell and folds its bands.", "Excitations within a partly filled d shell can absorb light far below this gap.", "The remaining notes are on the crystal's structure and ground state.", "r²SCAN+U can choose the wrong magnetic order, or give one to a crystal that really has none."], "values": {"band_gap_eV": 2.89, "gap_type": "indirect", "least_direct_gap_eV": 2.93, "sizes_of_the_largest_moments_within_atomic_spheres_μB": {"Mn": 4.23}}, "structure": {"cell": {"a": 5.737, "c": 15.287}, "sites": [["Li", "6c", 0, 0, 0.3877], ["Mn", "3a", 0, 0, 0], ["Ge", "9d", 0.5, 0, 0.5], ["O", "6c", 0, 0, 0.2361], ["O", "18h", 0.1534, 0.8466, 0.1]], "relaxed_in": "r²SCAN+U (U = 1.7 eV on Mn)", "starting_structure": "a calculated one, made by putting other elements into a structure from the Materials Project or the Crystallography Open Database and relaxing it with the learned potential PET-OMat"}, "ground_state": {"method": "r²SCAN+U", "program": "dft", "energy_above_hull_meV_per_atom": 38, "band_gap_eV": 1.85, "magnetic_order": "antiferromagnetic"}, "notes_on_the_results": {"notes": ["The remaining notes are on the crystal's structure and ground state.", "The crystal lies 38 meV per atom above another structure of this formula, one built by analogy with a form of Li₂CoGe₃O₈, in space group P2_13."]}, "run_times": {"this_property": ["HSE06 single point (28 atoms, 32 k-points, spin-polarised): 28 s on 16 vCPUs (Intel Xeon)."]}}